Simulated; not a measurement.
{"title": "HF splitting its H–F bond, from starts over Ga and PH, on bare GaP(110) (after 1 HF)", "sort": "an anion's further protonation", "process": "chemical etching, by neutral molecules or atoms in a vacuum, with no ions, light or solvent", "equation": "*PH + HF(g) → F (on 1 Ga) + *PH–H", "notation": "A star marks an atom that is bound to the rest of the solid, a dot a dangling bond, and (g) one molecule or atom in the gas. A cation is written with every halogen that touches it, shared ones included, and without its other anions, so that isn't its valence.", "surface": "bare GaP(110). The surface had already been through *Ga + *P + HF(g) → *Ga–F + *P–H. Each earlier step gave the lowest such product that a search found, whatever its barrier.", "molecules": ["HF, hydrogen fluoride"], "series": [{"series": "A molecule parts over two of the surface's atoms (the etchant: HF; the proton's relay: none; the earlier steps: 1 × HF on one anion; the atoms to which its halves are drawn: a cation and PH)", "what_changes": "the surface and its site", "here": "bare GaP(110); Ga and PH"}, {"series": "A molecule parts over two of the surface's atoms (the etchant: HX; the proton's relay: none; the surface: bare GaP(110); the earlier steps: 1 × HX on one P; the atoms to which its halves are drawn: Ga and PH)", "what_changes": "the halogen X", "here": "F"}], "method": {"slab": "The slab was cut from the bulk crystal, with 5 atomic layers and a bare, relaxed back. The lowest 2 are held. For this record DFT relaxed all but the 24 held atoms of the slab's 62 (Ga₃₀P₃₀HF), in a periodic cell of 11.53 by 10.87 Å at 90° (1.25 nm²) that is 25 Å high.", "dft": "Plane-wave PAW DFT, with a cutoff of 570 eV (around which the plane waves fade out), a 2×2 mesh of k-points shifted from Γ by 0.5 and 0.5 of a step, Gaussian smearing of 0.01 eV and a dipole correction. Each gas is one molecule in a box, at the same cutoff. Structures were converged on r²SCAN+rVV10's own forces, to 0.03 eV/Å unless a doubt says otherwise, by our optimiser, in which a learned potential only chooses the next point. Each energy is then a single point with a search for lower electronic states, magnetic ones included. The values in HSE06-D3(BJ), rev-vdW-DF2, RPBE and ωB97M-V are such single points on r²SCAN+rVV10's structures, and not those methods' own minima or saddles. RPBE has no dispersion term, so can put a state that dispersion binds, as it does a large adsorbed molecule, far too high.", "search": "Paths were searched with the potential PET-MAD (PET-MAD-S 1.6, learned from r²SCAN without spin), with D3(BJ) added. From 5 choices of reacting atoms it relaxed 99 poses with the bonds half made, tried to climb from 7 of them to saddles, and drove the bonds from 10 other starts, and found 16 paths, repeats included. The choices were of these sorts: over two bonded atoms; over two atoms that aren't bonded. 8 of the lowest paths were then tried in DFT. The record gives one that runs downhill from the gas if there is one, and otherwise the lowest, preferring those without side reactions. Each saddle has a negative curvature in DFT, and was followed down on both sides. A lower path, or another reaction altogether, may exist. Any barrier between the gas and the path's start wasn't searched for in DFT. Beside those counts, a second search from 28 new starts, with another learned potential, offered DFT two further paths. The path that is given came from it.", "zero_point_terms": "They are harmonic, from the vibrations of 11 atoms at and around the reacting bonds, with all the others held.", "warnings": "The optimiser's points go through the program's interface for dynamics, which can warn of a trajectory's energy whenever the search jumps to an unrelated structure. A real change of electronic state at a given structure shows against its single point, and is then listed as a doubt."}, "known_errors": ["This sort of step hasn't been checked against measurements. Where 17 saddles from the same search were set against experiments, mostly for small molecules on silicon and metals, r²SCAN+rVV10's energy from the gas was off by 0.38 eV on average (70% of their mean size), and too low in 16.", "In a random 44 steps with a whole barrier, a harder search from another seed moved that by a mean 0.04 eV (3%), and lowered no highest saddle by over 0.05 eV, but in two it found only a barrier 0.3 or 0.5 eV (5 or 48%) higher. Of eight with a partial or stray path, it lowered one by 1.05 eV (75% of those barriers' mean). Of 11 with no barrier, it gave a saddle in one. ", "Energies are electronic ones, extrapolated to no smearing, with no zero-point, thermal or entropy terms and no spin–orbit coupling. They hold for this slab and coverage, and the slab's size wasn't varied for this case.", "A surface that earlier steps prepared may not be in its lowest form. "], "doubts": ["Some of these results are doubtful; see the notes after them."], "reacting_bonds": {"mechanism_searched": "The molecule's F is drawn towards Ga, but may end elsewhere. Its H goes to PH.", "site_and_mechanism": "over two atoms that aren't bonded", "bonds_to_form": ["P55–H64"], "bonds_to_break": ["F63–H64"], "pairs_that_the_search_drew_together": ["Ga52–F63"]}, "outcome": "One saddle was found on the path.", "values": [{"quantity": "barrier", "definition": "The energy of the saddle less that of the adsorbed complex. The path itself starts 1.30 eV above the latter, and no barrier between those two was calculated.", "eV": {"r²SCAN+rVV10": 1.32, "HSE06-D3(BJ)": 1.38, "rev-vdW-DF2": 1.23, "RPBE": 1.16, "ωB97M-V": 1.39}, "agreement": "The slab's 4 methods with dispersion span 0.16 eV, or 12% of r²SCAN+rVV10's value.", "zero_point_term_to_add_eV": {"r²SCAN+rVV10": -0.08}}, {"quantity": "saddle's energy from the gas", "definition": "The energy of the saddle less that of the reactants apart. It's negative where the saddle lies below the gas's level.", "eV": {"r²SCAN+rVV10": 0.25, "HSE06-D3(BJ)": 0.43, "rev-vdW-DF2": 0.31, "RPBE": 0.65, "ωB97M-V": 0.4}, "agreement": "The slab's 4 methods with dispersion agree on the sign, and span 0.18 eV, or 72% of r²SCAN+rVV10's value. RPBE, without dispersion, has the same sign as r²SCAN+rVV10.", "zero_point_term_to_add_eV": {"r²SCAN+rVV10": -0.06}}, {"quantity": "reverse barrier", "definition": "The energy of the saddle less that of the path's end.", "eV": {"r²SCAN+rVV10": 0.28, "HSE06-D3(BJ)": 0.27, "rev-vdW-DF2": 0.25, "RPBE": 0.25, "ωB97M-V": 0.36}, "agreement": "The slab's 4 methods with dispersion span 0.11 eV, or 39% of r²SCAN+rVV10's value.", "zero_point_term_to_add_eV": {"r²SCAN+rVV10": -0.08}}, {"quantity": "adsorption energy", "definition": "The energy of the adsorbed complex less that of the reactants apart. It's negative where the gas binds, before it reacts. Only places near the reacting sites were searched.", "eV": {"r²SCAN+rVV10": -1.07, "HSE06-D3(BJ)": -0.95, "rev-vdW-DF2": -0.92, "RPBE": -0.51, "ωB97M-V": -1.0}, "agreement": "The slab's 4 methods with dispersion agree on the sign, and span 0.15 eV, or 14% of r²SCAN+rVV10's value. RPBE, without dispersion, has the same sign as r²SCAN+rVV10.", "zero_point_term_to_add_eV": {"r²SCAN+rVV10": 0.02}}, {"quantity": "reaction energy", "definition": "The energy of the path's end less that of the reactants apart. It's negative where the step releases energy. The product is the minimum in which this path ends, and may not be the lowest.", "eV": {"r²SCAN+rVV10": -0.04, "HSE06-D3(BJ)": 0.16, "rev-vdW-DF2": 0.06, "RPBE": 0.39, "ωB97M-V": 0.03}, "agreement": "The slab's 4 methods with dispersion disagree on the sign, and span 0.20 eV. RPBE, without dispersion, has the opposite sign to r²SCAN+rVV10.", "zero_point_term_to_add_eV": {"r²SCAN+rVV10": 0.02}}, {"quantity": "reaction energy to the lowest product found", "definition": "The energy of the same bond's splitting, to the lowest product of a separate search over sites and conformers, which a learned potential proposed and DFT relaxed. No path to that product was calculated. This case's series take this value. Its route or site: over two bonded atoms. In it Ga40 is bonded to F63, P46, P34 and P44; P55 is bonded to H62, H64, Ga51 and Ga49; F63 is bonded to Ga40 and Ga51; H64 is bonded to P55. The lowest product also has Ga40–P55 parted, which its energy includes.", "eV": {"r²SCAN+rVV10": -0.73, "HSE06-D3(BJ)": -0.42, "rev-vdW-DF2": -0.6, "RPBE": -0.32, "ωB97M-V": -0.7}, "agreement": "The slab's 4 methods with dispersion agree on the sign, and span 0.31 eV, or 42% of r²SCAN+rVV10's value. RPBE, without dispersion, has the same sign as r²SCAN+rVV10."}], "rate_constants": {"about": "log₁₀ of rates in s⁻¹ over one saddle at one site, by harmonic transition-state theory. Each takes its method's energies, and r²SCAN+rVV10's quantum vibrations of the atoms that the zero-point terms cover, with those under 50 cm⁻¹ raised to that. The spread is that of the methods with dispersion. It isn't the whole error, since tunnelling, other paths, anharmonic motion and the other atoms' entropy are left out. None is given where a barrier is too low for the theory, or from a molecule that the method binds by under 3kT. They haven't been checked against measurements, and aren't rates of growth or etching.", "tables": [{"of": "From the gas over the saddle. It's for a free site and an ideal gas at 1 Torr, and holds while adsorbed molecules mostly desorb again. None is given where they would mostly fill the site.", "rates": [{"celsius": 250, "log10_per_second": {"r²SCAN+rVV10": null, "HSE06-D3(BJ)": -0.8, "rev-vdW-DF2": 0.4, "RPBE": -2.8, "ωB97M-V": -0.4}}, {"celsius": 600, "log10_per_second": {"r²SCAN+rVV10": 1.8, "HSE06-D3(BJ)": 0.7, "rev-vdW-DF2": 1.4, "RPBE": -0.5, "ωB97M-V": 0.9}, "spread_in_decades": 1.1}]}, {"of": "From the adsorbed complex over the saddle. The molecule can desorb instead, so this doesn't rank gases by how readily they react.", "rates": [{"celsius": 25, "log10_per_second": {"r²SCAN+rVV10": -8.3, "HSE06-D3(BJ)": -9.3, "rev-vdW-DF2": -6.8, "RPBE": -5.6, "ωB97M-V": -9.5}, "spread_in_decades": 2.7}, {"celsius": 250, "log10_per_second": {"r²SCAN+rVV10": 0.9, "HSE06-D3(BJ)": 0.3, "rev-vdW-DF2": 1.8, "RPBE": 2.4, "ωB97M-V": 0.2}, "spread_in_decades": 1.6}, {"celsius": 600, "log10_per_second": {"r²SCAN+rVV10": 5.9, "HSE06-D3(BJ)": 5.5, "rev-vdW-DF2": 6.4, "RPBE": 6.8, "ωB97M-V": 5.5}, "spread_in_decades": 0.9}]}, {"of": "Backwards from the path's end over the saddle.", "rates": [{"celsius": 25, "log10_per_second": {"r²SCAN+rVV10": 9.0, "HSE06-D3(BJ)": 9.2, "rev-vdW-DF2": 9.5, "RPBE": 9.5, "ωB97M-V": 7.7}, "spread_in_decades": 1.8}, {"celsius": 250, "log10_per_second": {"r²SCAN+rVV10": 10.5, "HSE06-D3(BJ)": 10.6, "rev-vdW-DF2": 10.8, "RPBE": 10.8, "ωB97M-V": 9.8}, "spread_in_decades": 1.0}, {"celsius": 600, "log10_per_second": {"r²SCAN+rVV10": 11.4, "HSE06-D3(BJ)": 11.4, "rev-vdW-DF2": 11.6, "RPBE": 11.5, "ωB97M-V": 10.9}, "spread_in_decades": 0.7}]}]}, "states": {"about": "All of these are r²SCAN+rVV10's, unless a key names another method. An atom's number is its place in the cell, and a bonded neighbour is any atom within about 1.3 times the sum of the covalent radii, which at a saddle can be a mere contact. Energies count from the surface before the step, with any arriving gas far away. An imaginary wavenumber is from DFT's curvature along a direction that the optimiser's model gave, so its size is a lower limit. Stiff vibrations are the harmonic ones above 1300 cm⁻¹, of the atoms around the reacting bonds alone. A slab's gap and edges are those of the whole thin slab at its k-points, surface states and underside included, so they aren't the material's own. Those points omit Γ, so they can overstate even the slab's gap, and serve only to compare states. Where a molecule has no bound empty level, its LUMO is a state of its box. The dipole is the whole cell's, and is positive where its positive end is on top.", "in_order": [{"state": "the surface before the step", "is": "a minimum", "stiff_vibrations_per_cm": [2409], "bonded_neighbours_Å": {"Ga52": "P56 2.31, P58 2.31, P46 2.32", "P55": "H62 1.41, Ga51 2.33, Ga40 2.38, Ga49 2.43"}, "bader_charges_e": {"Ga52": 0.82, "P55": -0.11}, "gap_eV": {"r²SCAN+rVV10": 1.86, "HSE06-D3(BJ)": 2.29}, "band_edges_from_the_vacuum_eV": {"r²SCAN+rVV10": {"highest_filled": -6.06, "lowest_empty": -4.2}, "HSE06-D3(BJ)": {"highest_filled": -6.3, "lowest_empty": -4.01}}, "dipole_e_Å": -0.14}, {"state": "the arriving gas", "is": "a molecule of HF", "lengths_Å": {"F63–H64": 0.92}, "stiff_vibrations_per_cm": [4095], "bonded_neighbours_Å": {"F63": "H64 0.92", "H64": "F63 0.92"}, "bader_charges_e": {"F63": -0.72, "H64": 0.72}, "homo_lumo_gap_eV": {"r²SCAN+rVV10": 9.73, "HSE06-D3(BJ)": 10.74}}, {"state": "the adsorbed complex", "is": "a minimum off the path, the lowest that was found with the gas whole, which may lie at another site", "energy_eV": -1.07, "lengths_Å": {"F63–H64": 1.13, "F63–Ga51": 1.99, "H64–F61": 1.18}, "stiff_vibrations_per_cm": [2408], "bonded_neighbours_Å": {"Ga51": "F63 1.99, P57 2.33, P45 2.33, P55 2.36", "F61": "H64 1.18, Ga49 1.96", "F63": "H64 1.13, Ga51 1.99", "H64": "F63 1.13, F61 1.18"}, "bader_charges_e": {"Ga51": 1.1, "F61": -0.76, "F63": -0.76, "H64": 0.73, "sum over the atoms from the gas": -0.03}, "gap_eV": {"r²SCAN+rVV10": 1.89, "HSE06-D3(BJ)": 2.31}, "dipole_e_Å": -0.02, "other_bonds_since_the_reactants": "Ga51–F63 and F61–H64 formed"}, {"state": "the path's start", "is": "a minimum", "energy_eV": 0.23, "lengths_Å": {"P55–H64": 1.97, "F63–H64": 1.01, "Ga52–F63": 2.11}, "other_bonds_since_the_reactants": "Ga49–P55 parted"}, {"state": "the saddle", "is": "a saddle", "energy_eV": 0.25, "lengths_Å": {"P55–H64": 1.74, "F63–H64": 1.15, "Ga52–F63": 2.0}, "angles_deg": {"F63–H64–P55": 169}, "imaginary_wavenumber_per_cm": 377, "stiff_vibrations_per_cm": [2419], "bonded_neighbours_Å": {"Ga52": "F63 2.00, P56 2.34, P46 2.35, P58 2.35", "P55": "H62 1.41, H64 1.74, Ga51 2.33, Ga40 2.37", "F63": "H64 1.15, Ga52 2.00", "H64": "F63 1.15, P55 1.74"}, "bader_charges_e": {"Ga52": 1.07, "P55": -0.06, "F63": -0.73, "H64": 0.48, "sum over the atoms from the gas": -0.25}, "gap_eV": {"r²SCAN+rVV10": 1.85, "HSE06-D3(BJ)": 2.29}, "dipole_e_Å": -0.21, "other_bonds_since_the_reactants": "Ga49–P55 parted"}, {"state": "the path's end", "is": "a minimum", "energy_eV": -0.04, "lengths_Å": {"P55–H64": 1.42, "F63–H64": 1.98, "Ga52–F63": 1.81}, "stiff_vibrations_per_cm": [2345, 2424], "bonded_neighbours_Å": {"Ga52": "F63 1.81, P56 2.36, P58 2.37, P46 2.39", "P55": "H62 1.41, H64 1.42, Ga51 2.35, Ga40 2.41", "F63": "Ga52 1.81", "H64": "P55 1.42"}, "bader_charges_e": {"Ga52": 1.2, "P55": 0.66, "F63": -0.77, "H64": -0.38, "sum over the atoms from the gas": -1.14}, "gap_eV": {"r²SCAN+rVV10": 1.77, "HSE06-D3(BJ)": 2.22}, "dipole_e_Å": -0.31, "other_bonds_since_the_reactants": "Ga49–P55 parted"}]}, "structures": {"about": "Positions in Å of the reacting groups and the atoms that hold them, with the vacuum along +z. The minima and saddles are r²SCAN+rVV10's. The slab is periodic in its plane, so two bonded atoms may be printed a cell apart.", "the path's start": "Ga40 5.78 2.75 11.96; P46 7.71 4.09 11.92; Ga51 7.86 0.36 13.51; Ga52 7.66 5.66 13.65; P55 6.18 1.83 14.10; P56 5.77 6.93 14.12; P58 9.59 6.90 14.12; H62 5.07 1.10 14.58; F63 7.48 4.25 15.22; H64 6.98 3.40 14.97", "the saddle": "Ga40 5.77 2.77 11.93; P46 7.71 4.10 11.91; Ga51 7.91 0.35 13.52; Ga52 7.65 5.60 13.71; P55 6.22 1.85 14.07; P56 5.77 6.93 14.13; P58 9.57 6.89 14.13; H62 5.13 1.21 14.71; F63 7.45 4.21 15.13; H64 6.92 3.25 14.83", "the path's end": "Ga40 5.77 2.83 11.89; P46 7.71 4.12 11.96; Ga51 8.00 0.26 13.50; Ga52 7.68 5.58 13.85; P55 6.17 1.65 13.95; P56 5.78 6.95 14.14; P58 9.60 6.95 14.12; H62 5.15 1.02 14.70; F63 7.63 4.34 15.17; H64 6.65 2.65 14.83"}, "notes_on_the_results": {"doubts": ["The path's start lies 1.30 eV above the adsorbed complex. No path up to it was converged, so a higher saddle may lie there."]}, "run_times": ["search for the lowest product with the learned potential PET-MAD and D3(BJ), 2 runs (62 to 64 atoms): 121 to 205 s each on 16 vCPUs (AMD EPYC).", "r²SCAN+rVV10 relaxation, with the learned potential PET-MAD choosing the steps, 8 runs (60 to 64 atoms): 43 to 176 s each on 16 vCPUs (AMD EPYC, Intel Xeon).", "r²SCAN+rVV10 single point, with a search for lower electronic states, 11 runs (60 to 64 atoms): 78 to 321 s each on 16 vCPUs (AMD EPYC, AMD EPYC 9755, Intel Xeon).", "r²SCAN+rVV10 relaxation of a molecule in the DFT code, with the learned potential PET-MAD choosing the steps (2 atoms): 11 s on 8 vCPUs (AMD EPYC).", "r²SCAN+rVV10 single point of a molecule in the DFT code, with a search for lower electronic states (2 atoms): 17 s on 8 vCPUs (AMD EPYC).", "relaxations with the learned potential PET-MAD and D3(BJ) (62 atoms): 53 s on 8 vCPUs (Intel Xeon).", "search for the step's paths with the learned potential PET-MAD and D3(BJ) (64 atoms): 599 s on 16 vCPUs (Intel Xeon).", "starts for a second search with the learned potential PET-MAD and D3(BJ) (64 atoms): 115 s on 8 vCPUs (Intel Xeon).", "searches for saddles and their ends with a learned potential, and not DFT (64 atoms): 45 s on one shared H100.", "single points on a second search's paths with the learned potential PET-MAD and D3(BJ) (64 atoms): 82 s on 4 vCPUs (AMD EPYC).", "r²SCAN+rVV10 search for saddles and their ends in the DFT code, with the learned potential PET-MAD choosing the steps (64 atoms): 1,394 s on 16 vCPUs (AMD EPYC).", "rev-vdW-DF2 single point, with a search for lower electronic states, 2 runs (62 to 64 atoms): 81 to 101 s each on 16 vCPUs (AMD EPYC, Intel Xeon).", "RPBE single point, with a search for lower electronic states, 2 runs (62 to 64 atoms): 54 to 208 s each on 16 vCPUs (AMD EPYC, Intel Xeon).", "HSE06-D3(BJ) single point, with a search for lower electronic states, 2 runs (62 to 64 atoms): 20 to 28 s each on one H100.", "ωB97M-V single point, with a search for lower electronic states, 2 runs (62 to 64 atoms): 60 to 61 s each on one H100.", "rev-vdW-DF2 single point of a molecule in the DFT code, with a search for lower electronic states (2 atoms): 9 s on 8 vCPUs (AMD EPYC).", "RPBE single point of a molecule in the DFT code, with a search for lower electronic states (2 atoms): 6 s on 8 vCPUs (AMD EPYC).", "HSE06-D3(BJ) single point of a molecule in the DFT code, with a search for lower electronic states (2 atoms): 12 s on 8 vCPUs (AMD EPYC).", "ωB97M-V single point of a molecule in the DFT code, with a search for lower electronic states (2 atoms): 30 s on 8 vCPUs (AMD EPYC).", "rev-vdW-DF2 single points on 3 structures in the DFT code, with a search for lower electronic states (64 atoms): 375 s on 16 vCPUs (Intel Xeon).", "RPBE single points on 3 structures in the DFT code, with a search for lower electronic states (64 atoms): 241 s on 16 vCPUs (Intel Xeon).", "HSE06-D3(BJ) single points on 3 structures in the DFT code, with a search for lower electronic states (64 atoms): 79 s on one H100.", "ωB97M-V single points on 3 structures in the DFT code, with a search for lower electronic states (64 atoms): 156 s on one H100.", "r²SCAN+rVV10 force constants by finite differences in the DFT code, 4 runs (62 to 64 atoms): 779 to 1,994 s each on 16 vCPUs (AMD EPYC, Intel Xeon).", "r²SCAN+rVV10 force constants by finite differences in the DFT code (2 atoms): 25 s on 8 vCPUs (AMD EPYC)."]}